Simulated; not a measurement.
{"formula": "Sr3Au3Zn8", "space_group": "Immm", "property": "optical response and colour of a metal", "method": {"name": "r²SCAN", "program": "dft", "known_error": "In our tests on 21 metals, its reflectance near 633 nm missed the measured one by 4 percentage points in the median, but by 19 to 28 in copper, TiN and AuAl₂, and in an earlier test by 38 in VN."}, "notes": ["The spectrum is that of independent particles, without local fields or spin–orbit coupling. The free electrons' damping isn't calculated, but taken as 0.1 eV. The transitions between bands are smeared by 0.1 eV, and their lifetimes, which would smooth peaks and dips, are left out.", "A reflectance is a flat surface's at normal incidence, and the colour is that of its mirror reflection in daylight. They and ε are means over polarisations. The film is free-standing and has that mean ε, and the sunlight is AM1.5G. The sphere is far smaller than the wavelength, and a value for a range is a mean over photon energy.", "r²SCAN puts the filled d bands of Au too high, so any transitions from them begin too low, in a true metal by some tenths of an eV.", "The lowest plasmon is taken as the first energy at which ε₁ rises through zero with an ε₂ under 2, or under 5 if that zero is sharp. The strongest peak of energy loss can lie far higher. Over 8 eV ε₁ often grazes zero, so the plasmon can be many eV wide, and another zero could have counted. Its energy hasn't been tested against measurement."], "values": {"unscreened_plasma_energy_of_free_electrons_eV": 4.66, "least_unscreened_plasma_energy_over_polarisations_eV": 4.26, "polarisation_of_plasmon_and_onset": "along c", "lowest_plasmon_eV": 10.22, "interband_onset_eV": null, "reflectance_percent": {"450 nm": 63, "550 nm": 63, "633 nm": 68, "650 nm": 68}, "permittivity_at_633_nm": {"ε1": -12, "ε2": 15}, "interband_ε2": {"0.5 eV": 116, "0.75 eV": 48, "1 eV": 30, "1.25 eV": 25, "1.5 eV": 22, "2 eV": 14, "3 eV": 8.3, "5 eV": 4.2}, "plasmonic_quality_−ε1/ε2_at_633_nm": 0.74, "colour_CIELAB": {"L*": 84, "a*": 3, "b*": 1, "C*": 3}, "sunlight_absorbed_by_an_opaque_piece_percent": 29, "daylight_through_a_10_nm_film_percent": 29, "width_of_hyperbolic_range_eV": 0.0, "absorption_of_a_small_sphere_in_water_um2_per_um3": {"400 to 700 nm": 20, "700 to 1350 nm": 4.2}, "mean_interband_ε2_from_800_to_2500_nm": 40}, "structure": {"cell": {"a": 4.488, "b": 9.782, "c": 13.053}, "sites": [["Sr", "2a", 0, 0, 0], ["Sr", "4i", 0, 0, 0.3216], ["Au", "2d", 0.5, 0, 0.5], ["Au", "4h", 0, 0.2468, 0.5], ["Zn", "8l", 0, 0.2794, 0.1219], ["Zn", "8l", 0, 0.352, 0.3164]], "relaxed_in": "r²SCAN", "starting_structure": "a calculated one from the Alexandria database"}, "ground_state": {"method": "r²SCAN", "program": "dft", "energy_above_hull_meV_per_atom": 79, "magnetic_order": "none"}, "notes_on_the_results": {"notes": ["The free electrons' plasma energy is 4.66 eV (4.6 along a, 4.3 along b and 5.1 along c). The plasmon is given for light polarised along c, where the crystal conducts best. With the transitions between bands, the lowest plasmon lies at 10.22 eV, where that polarisation's ε₁ rises through zero and ε₂, with the free electrons' part, is 1.2.", "For light polarised along c, the ε₂ of the transitions between bands is already over 1 at 0.3 eV, the lowest energy that is looked at, so no onset is given. A clear window, in which it stays under 1 just above the plasmon, is looked for only where the plasmon lies under 5 eV.", "At 633 nm, by axis, ε is −7.1 + 18i along a, −13 + 15i along b and −14 + 13i along c. Depending on the polarisation, it reflects 61% along a, 70% along b and 72% along c, a contrast of 12 points by the unrounded values.", "The absorption of a small sphere of it in water has no strong, clear peak between 0.5 and 5 eV, but rises to 102 μm² per μm³ by 5 eV. The sphere's plasmon needs ε₁ near −3.5 and a small ε₂."]}, "run_times": {"this_property": ["r²SCAN single point with independent-particle optics (14 atoms, 288 k-points, 144-point k-mesh for the optics, 191 bands, k·p interpolation between the k-points): 63 s on 16 vCPUs (Intel Xeon)."]}}